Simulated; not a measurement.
{"formula": "MoS2", "space_group": "P6_3/mmc", "property": "point defect", "of": {"defect": "Ca on Mo's site"}, "method": {"name": "r²SCAN+rVV10 supercell at one k-point, searched from several starting structures in PBEsol, corrected for its size, and set against HSE06's band edges, with the energies of the states that are stable or nearly so from a larger supercell of 114 atoms", "program": "VASP 6.6.1, with our DFT code for the band edges and the permittivity, and pydefect 0.10.1 for the correction", "known_error": "This sort of defect wasn't checked systematically, but donors' levels deeper than 0.1 eV were 0.4 eV from measured ones on average, and anion vacancies' 0.6 eV; formation energies were 0.5 eV off for Schottky and Frenkel pairs, nearly all in halides, and a like calculation of neutral oxygen vacancies was 0.8 eV off; those tests had no larger supercell."}, "notes": ["Charges from 0 to −2 were calculated, in a supercell of 54 atoms whose images lie 9.5 Å apart. There, at one mean-value k-point, away from Γ, VASP relaxed 13 defect structures with PBEsol, and then, with r²SCAN+rVV10, the best at each charge that the defect held. A relaxation stops, often at its first step in the second functional, once it is predicted to gain under 4 meV more in the first or 8 meV in the second, and that gain is counted. One that runs out of steps may have up to 50 meV left. The size correction (after Kumagai and Oba) uses a static permittivity of 5.8 to 14.8 by axis."], "caution": "Some of these results are doubtful; see the notes after them.", "structure": {"cell": {"a": 3.173, "c": 12.435}, "sites": [["Mo", "2c", "1/3", "2/3", 0.25], ["S", "4f", "1/3", "2/3", 0.6249]], "relaxed_in": "r²SCAN+rVV10", "starting_structure": "a measured one from the Crystallography Open Database"}, "values": {"host_band_gap_eV": 1.47, "stable_charges": [0, -1, -2], "further_charges_may_be_stable": true, "transition_levels": [{"charges": "0/-1", "above_valence_band_eV": 0.27, "below_conduction_band_eV": 1.2}, {"charges": "-1/-2", "above_valence_band_eV": 0.74, "below_conduction_band_eV": 0.73}], "formation_energy_with_fermi_level_at_valence_band_top_eV": {"0": 4.99, "-1": 5.26, "-2": 6.0}, "formation_energy_with_fermi_level_in_mid_gap_eV": 4.53, "growth_for_these_energies": {"favours_the_defect": "most", "chemical_potentials_from_elements_at_0_K_eV": {"Ca": -4.97, "Mo": -2.97}, "in_equilibrium_with": ["elemental S", "solid CaS from the Materials Project"]}, "unpaired_electrons": {"0": 2, "-1": null, "-2": null}, "capture_of_a_carrier": {"charge_before": -2, "captures": "hole", "zero_phonon_line_eV": 0.74, "relaxation_energy_eV": 0.03, "mean_phonon_energy_meV": null, "huang_rhys_factor": null, "classical_barrier_to_nonradiative_capture_eV": null, "emission_peak_if_radiative_eV": 0.71, "emission_width_at_300_K_eV": 0.09}}, "ground_state": {"method": "r²SCAN+rVV10", "program": "our DFT code", "energy_above_hull_meV_per_atom": 0, "magnetic_order": "none"}, "notes_on_the_results": {"notes": ["Aligned by the mean electrostatic potential, HSE06's valence-band top lies 0.28 eV below r²SCAN+rVV10's, and its conduction-band bottom 0.18 eV above r²SCAN+rVV10's, whose gap is 1.02 eV with the supercell's settings. Unless it is said below, a deep level stays put while those edges move, so its depth changes by that edge's shift.", "With r²SCAN+rVV10, VASP also relaxed the states that are stable or nearly so in a larger supercell, of 114 atoms whose images lie 13.8 Å apart, and corrected them likewise. That changed their energies by −0.37 eV at 0, −0.38 eV at −1 and −0.52 eV at −2. The results include those changes, while the structures, the relaxation that follows a capture and any other state's energy are the first cell's. Counting from the valence-band top, the first cell alone gave (0/−1) at 0.28 eV; (−1/−2) at 0.88 eV. A still larger cell might move (−1/−2) and the formation energy by up to as much again, either way.", "At a charge of −2, it has 6 S at 2.59 Å, where Mo had 6 S at 2.40 Å. At a charge of −1, with one unpaired electron and 74% of the atoms' spin on four Mo, it has 6 S at 2.57 to 2.61 Å, where Mo had 6 S at 2.40 Å. At a charge of 0, with two unpaired electrons and 86% of the atoms' spin on six Mo, it has 6 S at 2.60 Å, where Mo had 6 S at 2.40 Å.", "At a charge of −2 the defect can capture a hole from the valence-band top, which frees 0.74 eV. The atoms then move, by 0.9 amu^½ Å in mass-weighted distance, and give 0.03 eV to phonons, so the emission peaks at 0.71 eV. They relax too little within the cell for the phonons' energy to be told from noise, but by a classical estimate the band is 0.09 eV wide at half its height at 300 K. As it came, that energy is 39 meV, for a Huang–Rhys factor of 0.7, which is only for information. The two states' parabolas cross 4.4 eV up, which is the classical barrier to capture without light. Any error in HSE06's gap passes into these energies. With so little relaxation the barrier can't be told from noise either. In our tests in GaN, this method's emission peaks were 0.15 to 0.9 eV too low.", "The spin isn't settled, since in the first supercell, with three unpaired electrons the charge of −1 lies only about 0.13 eV higher than with one; and with two unpaired electrons the charge of −2 lies only about 0.08 eV higher than with none. No run was made at a positive charge, since the search stops where PBEsol shows no level of the defect's own for more holes, so such a state isn't ruled out.", "No charge more negative than −2 was calculated, though it may reach one, so a level may be missing, and the formation energy too high. This Ca has four valence electrons fewer than the Mo that it replaces, so the defect could take electrons as far as a charge of −4, and may well have further acceptor levels. Each charge's spin was chosen at a k-point that splits degenerate levels, and in PBEsol unless another came close there, so a higher one may be the true one. Only the nearest neighbours are listed, so longer bonds may be left out.", "The functionals r²SCAN+rVV10, HSE06 and DD-RSH-CAM agree that this defect can turn negative (an acceptor level), and that it is stable at a charge of 0, −1 and −2. A level counts here however deep it is, and needn't dope the crystal. Further charges may be stable in each. Of the levels that can be compared, (−1/−2) differs most: r²SCAN+rVV10, HSE06 and DD-RSH-CAM put it 50%, 56% and 54% of the way up their gaps, and differ by 6% of the gap. These results aren't independent: each hybrid starts from r²SCAN+rVV10's structures and spins and tries no other charge, and r²SCAN+rVV10 takes HSE06's band edges.", "Across a series of dopants on Mo's site in this crystal, r²SCAN+rVV10, HSE06 and DD-RSH-CAM agree on the trend of the levels that all three give as values. Among 20 dopants, 224 pairs of those levels have the same charges and lie at least 5% of the gap apart in some functional, and all three put 224 of these pairs in the same order. That leaves out any level that one of them doesn't settle, on which they may agree less. On whether a dopant can turn positive, negative, both or neither anywhere in the gap, they agree for 19 of the 20 whose stable charges all three give.", "The remaining notes are on the crystal's structure and ground state.", "At its size, the gap in r²SCAN+rVV10 is typically 20 to 40% too narrow, by our tests, and can be under half the real one."]}, "run_times": {"this_property": ["Our DFT code, r²SCAN single point, 2 runs (6 atoms): 4 s (98 k-points) and 9 s (432 k-points) on 4 vCPUs (Intel Xeon).", "Our DFT code, r²SCAN single point with band energies, 4 runs (6 atoms): from 7 s (98 k-points, bands at 8 k-points) to 11 s (98 k-points, bands at 79 k-points) on 4 vCPUs (Intel Xeon), summing to 34 s.", "Our DFT code, HSE06 single point with band energies (6 atoms, 243 k-points, bands at 4 k-points): 47 s on 16 vCPUs (Intel Xeon).", "Our DFT code, r²SCAN DFPT Γ-point phonons, permittivity and Born charges with their ground state (6 atoms, 243 k-points, further k-points of its own for the field's response): 12 s on 16 vCPUs (Intel Xeon).", "pydefect, finite-size charge corrections, 16 runs: 2 to 3 s each on 4 vCPUs, summing to 36 s.", "Its runs, timed or not, include those on the perfect crystal, and any on an element, but not those behind its hull of competing phases."]}}